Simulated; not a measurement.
{"formula": "BaPtSn2", "space_group": "R-3m", "property": "optical response and colour of a metal", "method": {"name": "r²SCAN", "program": "dft", "known_error": "In our tests on 21 metals, its reflectance near 633 nm missed the measured one by 4 percentage points in the median, but by 19 to 28 in copper, TiN and AuAl₂, and in an earlier test by 38 in VN."}, "notes": ["The spectrum is that of independent particles, without local fields or spin–orbit coupling. The free electrons' damping isn't calculated, but taken as 0.1 eV. The transitions between bands are smeared by 0.1 eV, and their lifetimes, which would smooth peaks and dips, are left out.", "A reflectance is a flat surface's at normal incidence, and the colour is that of its mirror reflection in daylight. They and ε are means over polarisations. The film is free-standing and has that mean ε, and the sunlight is AM1.5G. The sphere is far smaller than the wavelength, and a value for a range is a mean over photon energy. The dip is the lowest clear local minimum from 390 to 750 nm, and its place is only rough.", "The lowest plasmon is taken as the first energy at which ε₁ rises through zero with an ε₂ under 2, or under 5 if that zero is sharp. The strongest peak of energy loss can lie far higher. Over 8 eV ε₁ often grazes zero, so the plasmon can be many eV wide, and another zero could have counted. Its energy hasn't been tested against measurement."], "values": {"unscreened_plasma_energy_of_free_electrons_eV": 4.2, "least_unscreened_plasma_energy_over_polarisations_eV": 2.93, "polarisation_of_plasmon_and_onset": "across c", "lowest_plasmon_eV": 11.41, "interband_onset_eV": null, "reflectance_percent": {"450 nm": 37, "550 nm": 37, "633 nm": 41, "650 nm": 41}, "permittivity_at_633_nm": {"ε1": 0.74, "ε2": 9.3}, "dip_in_reflectance": {"wavelength_nm": 520, "reflectance_percent": 36}, "interband_ε2": {"0.5 eV": 12, "0.75 eV": 9.4, "1 eV": 19, "1.25 eV": 21, "1.5 eV": 16, "2 eV": 8.9, "3 eV": 11, "5 eV": 7.2}, "colour_CIELAB": {"L*": 68, "a*": 3, "b*": 1, "C*": 3}, "sunlight_absorbed_by_an_opaque_piece_percent": 53, "daylight_through_a_10_nm_film_percent": 45, "width_of_hyperbolic_range_eV": 0.0, "absorption_of_a_small_sphere_in_water_um2_per_um3": {"400 to 700 nm": 17, "700 to 1350 nm": 7.8}, "mean_interband_ε2_from_800_to_2500_nm": 16}, "structure": {"cell": {"a": 4.534, "c": 19.206}, "sites": [["Ba", "3a", 0, 0, 0], ["Pt", "3b", 0, 0, 0.5], ["Sn", "6c", 0, 0, 0.2131]], "relaxed_in": "r²SCAN", "starting_structure": "a calculated one from the Alexandria database"}, "ground_state": {"method": "r²SCAN", "program": "dft", "energy_above_hull_meV_per_atom": 24, "magnetic_order": "none"}, "notes_on_the_results": {"notes": ["The free electrons' plasma energy is 4.20 eV (4.7 across c and 2.9 along c). The plasmon is given for light polarised across c, where the crystal conducts best. That polarisation's ε₁ first rises through zero at 0.89 eV, but with an ε₂ of 20 that is too damped to count as a plasmon. The lowest zero that is sharp, or has little loss, is the plasmon at 11.41 eV.", "Up to 8 eV, the mean ε₂ of the transitions between bands has local peaks of 22 at 1.2 eV and 12 at 3.1 eV. For light polarised across c, the ε₂ of the transitions between bands is already over 1 at 0.3 eV, the lowest energy that is looked at, so no onset is given. A clear window, in which it stays under 1 just above the plasmon, is looked for only where the plasmon lies under 5 eV.", "At 633 nm, by axis, ε is −2.0 + 12i across c and 6.3 + 4.6i along c. Depending on the polarisation, it reflects 49% across c and 25% along c, a contrast of 24 points.", "The absorption of a small sphere of it in water has no strong, clear peak between 0.5 and 5 eV, but rises to 74 μm² per μm³ by 5 eV. The sphere's plasmon needs ε₁ near −3.5 and a small ε₂.", "From 3.86 eV to 4.96 eV, ε₁ is negative for one polarisation and positive for another, and that is the widest of several such stretches. But to count as hyperbolic it has to be larger in size than ε₂ in both, and no such range is 0.05 eV wide. Within that stretch it comes nearest at 4.35 eV, where ε is −2.6 + 10i across c and 2.3 + 9.3i along c.", "The remaining notes are on the crystal's structure and ground state.", "Another structure of this formula, one from Alexandria in space group Cmcm, lies 23 meV per atom below the crystal."]}, "run_times": {"this_property": ["r²SCAN single point with independent-particle optics (4 atoms, 675 k-points, 71 bands, k·p interpolation between the k-points): 74 s on 4 vCPUs (Intel Xeon)."]}}